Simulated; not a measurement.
{"formula": "CoRh3", "space_group": "P-6m2", "property": "magnetic ground state among collinear orders", "method": {"name": "r²SCAN", "program": "dft", "known_error": "On metals of V to Ni other than oxides and halides in our tests, it told rightly whether a magnet has a net moment or is an antiferromagnet in 82 of 96, made strong magnets' net moments 14% too large on average, and gave moments to 13 of 22 that have no magnetic order. Its competing phases and elements may have used any of our builds. Put on one zero, their energies agreed within 0.13 meV per atom in nine of ten, but about one magnetic run in fifty ended in another state."}, "notes": ["The moments are spins alone, and a site's is that within a sphere whose radius is about 0.4 of its atom's shortest bond.", "A label such as Rh2 counts that element's sites, in the structure's order.", "r²SCAN puts the magnetic metals Cr, Fe and Co too low in energy beside many of their compounds, so one that has been made can seem unstable, most of all where that element is among its competing phases.", "Plain r²SCAN's moments in the antiferromagnetic metals that we tested were about right where the measured ones are large, but 1 to 2 μB too high where those are about 2 μB or less. Plain r²SCAN also gives moments, small or large, to many metals that have no magnetic order."], "caution": "Some of these results are doubtful; see the notes after them.", "structure": {"cell": {"a": 2.673, "c": 8.534}, "sites": [["Co", "1a", 0, 0, 0], ["Rh", "1b", 0, 0, 0.5], ["Rh", "2h", "1/3", "2/3", 0.2391]], "relaxed_in": "r²SCAN", "starting_structure": "a calculated one from the Alexandria database"}, "values": {"magnetic_order": "antiferromagnetic", "kind_of_order_is_decided_in_this_method": true, "net_moment_μB_per_formula_unit": 0.0, "site_moments_μB": {"Co": [2.2, -2.2], "Rh2": [0.58, -0.58]}, "list_of_orders": [{"order": "the ground state's order (spins opposed in none of the Co–Co pairs at 2.67 Å and all at 8.56 Å)", "energy_meV_per_magnetic_atom": -25}, {"order": "spins opposed in none of the Co–Co pairs at 2.67 Å and half at 8.56 Å", "energy_meV_per_magnetic_atom": -13.6}, {"order": "parallel spins", "energy_meV_per_magnetic_atom": 0}, {"order": "spins opposed in 1/3 of the Co–Co pairs at 2.67 Å and all at 8.56 Å", "energy_meV_per_magnetic_atom": 141}]}, "ground_state": {"method": "r²SCAN", "program": "dft", "energy_above_hull_meV_per_atom": 42}, "notes_on_the_results": {"notes": ["By their coarse meshes of k-points, the list's energies can be several meV off.", "Another structure of this formula, one built by analogy with a form of FeRh₃, in space group P6_3/mmc, lies 26 meV per atom below the crystal.", "Spins are parallel out to 8.02 Å, and opposed in all of the Co–Co pairs at 8.53 Å and in all at 8.94 Å. The spins form alternating (001) layers, 8.5 Å apart.", "This is the lowest state found from nine collinear starts. The list's distances and energies, per Co, are from rougher runs with fewer k-points, on the structure relaxed from parallel spins. With the two compared states relaxed and with the full k-points, this state lies 18.2 meV per Co below parallel spins. The list leaves out further states, from +261 up."]}}